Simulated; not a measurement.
{"formula": "SrCdGe", "space_group": "Pnma", "property": "orbital make-up of the electronic states", "method": {"name": "r²SCAN, with Löwdin's projections of the states", "program": "our DFT code", "known_error": "In our tests on 61 crystals, our DFT code and VASP agreed within 0.05 eV on a centre and 1 point on a share nine times in ten, but another choice of orbitals often changes a share by 10 to 60% of itself, and typically moves a centre by 0.1 eV, or by 0.3 for an early metal's d and 0.7 for a metal's p."}, "notes": ["Our DFT code projects the states on free atoms' orbitals, made orthogonal by Löwdin's method, and our own script averages over energy, so counts and shares are approximate.", "A shell's centre is the mean energy of the middle 80% of its filled states, over all its element's atoms, and its marks are the means around their 10% and 90% points. Its count includes its share of the bonds, so a formally empty shell has one too.", "In our tests against measurement (in arXiv:1505.05245 and arXiv:2007.11150), r²SCAN put the d states of Zn and Cd 1.6 to 3.2 eV too high.", "Energies are from the Fermi level, and states are counted down to −17 eV. A shell may have gaps between its marks, so its centre is a mean and needn't be a level. Weight in a distant band can pull a mark far out, and the centre too.", "Densities of states are of both spins, and are converged to about 5%, except beside narrow peaks and in dips. Those at the Fermi level are averaged over about 0.1 eV, so beside a steep edge they take in its tail.", "The rest of the states lies in shells that aren't named, such as most elements' outer s, or in no orbital, as between the atoms. Most metals' empty p shells aren't projected on, so their neighbours' counts and shares take in part of that weight.", "The empty d shell of Sr is projected on for the shares, and not for the counts.", "The d shell of Sr is wide enough to take in part of the neighbours' states, so its weight at the Fermi level can be too high."], "values": {"filled_shells": {"Cd 4d": {"electrons_per_atom": 10.0, "centre_eV": -9.52, "lower_mark_eV": -9.9, "upper_mark_eV": -9.1}, "Ge 4s": {"electrons_per_atom": 1.7, "centre_eV": -8.48, "lower_mark_eV": -10.1, "upper_mark_eV": -5.0}, "Ge 4p": {"electrons_per_atom": 4.2, "centre_eV": -2.25, "lower_mark_eV": -4.7, "upper_mark_eV": -0.9}}, "states_at_the_fermi_level_per_eV_per_atom": 0.091, "mean_states_per_eV_per_atom_in_ranges_from_the_fermi_level": {"−1.5 to 0 eV": 0.34, "−0.3 to 0 eV": 0.064, "0 to 0.3 eV": 0.16, "0 to 1.5 eV": 0.43}, "shares_at_the_fermi_level_percent": {"Ge 4p": 36, "Sr 4d": 35, "Ge 4s": 3, "Cd 4d": 1, "the rest": 24}, "states_at_the_fermi_level_per_eV_per_atom_of_its_element": {"Sr 4d": 0.096, "Cd 4d": 0.003, "Ge 4s": 0.009, "Ge 4p": 0.098}}, "structure": {"cell": {"a": 7.851, "b": 4.645, "c": 8.429}, "sites": [["Sr", "4c", 0.0114, 0.25, 0.1918], ["Cd", "4c", 0.1582, 0.25, 0.5711], ["Ge", "4c", 0.2801, 0.25, 0.8948]], "relaxed_in": "r²SCAN", "starting_structure": "a calculated one from the Materials Project"}, "ground_state": {"method": "r²SCAN", "program": "our DFT code", "energy_above_hull_meV_per_atom": 0, "magnetic_order": "none"}, "notes_on_the_results": {"notes": ["Within 1.5 eV of the Fermi level the density of states, per eV and atom and averaged over about 0.1 eV, is highest (0.76) at +1.25 eV. Within 1.5 eV of the Fermi level it is lowest (0.059) at −0.10 eV."]}, "run_times": {"this_property": ["Our DFT code, r²SCAN single point with density of states, 2 runs (12 atoms, 200 k-points, 1,008-point k-mesh for the density of states): 33 to 39 s each on 16 vCPUs (AMD EPYC).", "Of these, the runs added for the analysis of the shells (methods run: r²SCAN) used 10 vCPU-minutes.", "Of these, the runs added for the analysis of the Fermi level (methods run: r²SCAN) used 8.8 vCPU-minutes.", "A calculation may also rest on runs that weren't added for it."]}}